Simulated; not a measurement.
{"material": "amorphous Mg₁O₀.₈₆N₀.₁ on SiGe", "family": "amorphous insulators on silicon, germanium and other cubic channels", "design": {"channel": "SiGe", "host": "Mg", "guest": null, "share": 0.2, "nitrogen": 0.1}, "what": "band alignment of amorphous Mg₁O₀.₈₆N₀.₁ and SiGe(001), as the mean of 10 stacks", "method": "A stack is periodic, with two abrupt interfaces on SiGe(001), and has no native oxide, interlayer, hydrogen or fixed charge. The insulator has just enough extra anions to take the electrons of the faces' cut bonds. The channel is an unstrained, ordered cell of eight atoms, and not a random alloy. The insulator was melted and quenched between the faces by the learned potential PET-MAD, with every mass set to 25 u, under restraints that keep the channel whole, its back bonds free of anions, the anions apart and the film unpolarised. Then r²SCAN relaxed it for up to about eight steps at one k-point, with the channel's inner planes held, and lined up the two sides by the potentials at their atoms. The insulator's edges are medians over 6 cells of the glass alone, which PET-MAD quenched and r²SCAN relaxed. They are from PBE0 with 1/ε∞ of exact exchange, in one snapshot of PET-MAD's zero-point and 300 K vibrations. The channel's edges are HSE06's at r²SCAN's lattice, with the valence edge raised as spin–orbit coupling raises r²SCAN's. The code is our DFT code, but for the channel's lattice and spin–orbit shift and the glass's ε∞, which are VASP's. The optical permittivity is from r²SCAN in VASP.", "check_against_measurements": {"summary": "This method failed its check, against internal photoemission from one group on 12 channels and photoemission from seven groups on silicon. Between channels, a change in the insulator's conduction edge over the channel's valence edge was 0.68 eV off (root mean square), where 0.5 was allowed and predicting no change gives 0.70. A change of insulator was 0.69 eV off for electrons, against 0.64, and 0.87 for holes, against 0.92. Without silica, both were about twice as far off as predicting no change. Against internal photoemission, the conduction edges of insulators other than silica lay 0.5 eV too low on silicon, on average, and 0.5 eV too high on germanium. Barriers for holes were 0.7 eV too high on average, and Al₂O₃'s and HfO₂'s on silicon 0.9 to 2.3 eV too high. Nine of the alloy channels weren't compared, SiGe among them. The channel's gap, which the barrier for electrons subtracts, is unchecked, as are the density, the permittivity and the bonds.", "properties": {}}, "caveats": ["The potential feels no long-range field, and it sets where the ions near the interface end up, and so the interface's dipole. Melting eight pairs again in r²SCAN moved their mean barriers by up to 0.7 eV, and the standard errors leave that out.", "A stack has a gap if r²SCAN gives it over 0.3 eV at its one k-point. The others are averaged in, and the mean is unsound if they are the majority.", "By our own rule, a cell is partly crystallised if its cations' strongest Bragg peak is over half a perfect crystal's. Glassy ones have 0.15 to 0.4 of it, and some lie between.", "The hybrid's gaps of these glasses can miss those of real films by about 2 eV either way. Silica's is 9.9 eV against a measured 8.9 (Afanas'ev and Stesmans, 2000)."], "percent_of_stacks_with_a_gap": 70.0, "channel_gap_ev": 0.881, "values": {"electron_barrier_ev": 1.463, "hole_barrier_ev": 1.841, "insulator_gap_ev": 4.185, "density_g_cm3": 2.93, "optical_permittivity": 3.139}, "standard_errors_of_sampling": {"electron_barrier_ev": 0.159, "hole_barrier_ev": 0.203, "insulator_gap_ev": 0.167, "density_g_cm3": 0.087, "optical_permittivity": 0.026}, "standard_deviation_between_stacks_ev": 0.457, "with_the_glass_edges_from": {"r2scan": {"electron_barrier_ev": 0.937, "hole_barrier_ev": 0.56}, "hse06": {"electron_barrier_ev": 1.042, "hole_barrier_ev": 1.226}, "dielectric_dependent_pbe0_at_rest": {"electron_barrier_ev": 1.551, "hole_barrier_ev": 2.021}}, "partly_crystallised_but_counted_with_the_rest": {"stacks": "0 of 10", "cells_of_the_glass": "1 of 6"}, "definitions": "The barrier for holes is the channel's valence edge less the insulator's, and that for electrons is the insulator's conduction edge less the channel's. By our own rule, the glass's valence edge passes over one filled level for every 20 anions, which in oxides usually puts it 0.2 to 0.7 eV under the highest, and with nitrogen can put it further. Its conduction edge passes over up to as many empty levels that are spread over fewer than ten atoms.", "run_times": ["r²SCAN and HSE06 on the channel's crystal in our DFT code (8 atoms): 40 s on 16 vCPUs (AMD EPYC).", "melt, quench and vibrations of the glass with PET-MAD, 6 runs (133 atoms): 2,557 to 3,021 s each on 4 vCPUs (AMD EPYC).", "r²SCAN relaxation of the glass in our DFT code, 6 runs (133 atoms): 213 to 528 s each on 16 vCPUs (AMD EPYC).", "levels of the glass in our DFT code, once with HSE06 and twice with dielectric-dependent PBE0, 6 runs (133 atoms): 305 to 602 s each on 16 vCPUs (AMD EPYC).", "melt and quench of the insulator on the channel with PET-MAD, 10 runs (261 atoms): 1,072 to 2,346 s each on 16 vCPUs (AMD EPYC, Intel Xeon).", "r²SCAN relaxation of the stack in our DFT code, 10 runs (261 atoms): 134 to 624 s each on 16 vCPUs (AMD EPYC, Intel Xeon)."]}